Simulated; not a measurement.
{"formula": "Sc2Al2Ge2C", "space_group": "I4/mmm", "property": "band gap", "method": {"name": "HSE06, without phonons or spin–orbit coupling", "program": "dft", "known_error": "In our tests HSE06 closed several narrow gaps, of up to 0.3 eV, and an optical one of 0.75 eV. A zero can also be false where the real crystal has a lower symmetry."}, "values": {"band_gap_eV": 0.0}, "structure": {"cell": {"a": 4.005, "c": 14.063}, "sites": [["Sc", "4e", 0, 0, 0.1596], ["Al", "4c", 0, 0.5, 0], ["Ge", "4e", 0, 0, 0.3609], ["C", "2a", 0, 0, 0]], "relaxed_in": "r²SCAN", "starting_structure": "a calculated one from the Alexandria database"}, "ground_state": {"method": "r²SCAN", "program": "dft", "energy_above_hull_meV_per_atom": 36, "band_gap_eV": 0.0, "magnetic_order": "none"}, "run_times": {"this_property": ["HSE06 single point with band energies (7 atoms, 147 k-points, bands at 5 k-points): 16 s on 16 vCPUs (AMD EPYC)."]}}